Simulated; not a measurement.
{"material": "amorphous In₇₁Sn₁₈Al₁₁ oxide", "nominal_atomic_percent": {"Al": 4.25, "In": 27.41, "O": 61.39, "Sn": 6.95}, "how_its_cells_were_made": "The learned potential PET-MAD-S 1.6 cooled 6 melts of about 101 atoms (starting temperature 3200 to 3600 K) at 72 to 220 K/ps, with its pressure corrected to DFT's, to 45% of their starting temperature, and then to 300 K in a few ps. VASP, in r²SCAN+rVV10 without spin, then relaxed each glass's atoms and volume at 0 K. Springs kept the hot anions from pairing. So fast a quench leaves more disorder than a real glass has, and the composition may really crystallise or unmix.", "cells": 6, "density": {"method": "The volume that VASP's r²SCAN+rVV10 gave after the learned potential's quench.", "known_error": "It was 4% from the measured density (root mean square) in 45 oxide glasses and dense films.", "g_per_cm3": 6.49}, "thermal_conductivity": {"method": "Calculated by the harmonic theory of Allen and Feldman, in r²SCAN+rVV10 without spin, by our plane-wave PAW DFT code. That relaxed each cell's atoms again at its volume, to 0.003 eV/Å, and found its force constants by perturbation theory, at 500 eV and Γ. They were interpolated to 4×4×4 wavevectors, with the long-ranged forces of the Born charges. A mode's diffusivity sums its couplings to the others by the heat flux, and we gave that sum's delta function a Gaussian's standard deviation of 1 to 1.1 meV, which is four spacings of the lower half of the modes. The modes have Bose–Einstein statistics, and the structure is frozen at every temperature. Anharmonicity, the long free paths of sound waves, any electrons' heat and a film's interfaces are left out.", "known_error": "It usually reads low, and it failed its check on films. For about 55 bulk oxide glasses at room temperature, it gave a median 0.8 of the measured value, and 0.65 to 1.1 for eight in ten. About a quarter of those were measured as diffusivities, which we multiplied by our own heat capacities. For 19 oxide and nitride films the median was 0.8 too, but that range was 0.5 to 1.6, and it predicted the changes between one laboratory's films no better than assuming none. In–Zn and In–Ga–Zn oxides read 0.45 to 0.75, and no oxide of Hf or Zr could be checked. Other temperatures are nearly unchecked, and the cold values can be much lower still, as Si₃N₄'s was at 100 K.", "numerical_tests": "In tests on three to fourteen oxide cells each, other k-points, a higher cutoff or HSE06 moved the value at 300 K by under 2%. Twice the atoms moved Al₂O₃'s by 2%, and SiO₂'s by −1 ± 8%. VASP's force constants, with our own sum, agreed within 3% in two cells.", "at_300_k_w_per_m_k": 0.777, "its_standard_error_over_the_cells": 0.01, "by_cell_at_300_k_w_per_m_k": {"1": 0.77, "2": 0.766, "3": 0.766, "4": 0.796, "5": 0.829, "6": 0.733}, "thermal_diffusivity_at_300_k_mm2_per_s": 0.315, "by_temperature_w_per_m_k": {"100 K": 0.433, "150 K": 0.57, "200 K": 0.665, "250 K": 0.731, "300 K": 0.777, "400 K": 0.832, "500 K": 0.862, "600 K": 0.88}}, "minimum_thermal_conductivity": {"method": "Cahill and Pohl's formula, for comparison, with the speeds of sound from Voigt's averages of VASP's r²SCAN+rVV10 elastic constants. For those a learned potential proposed how the ions follow a strain.", "known_error": "For about 75 oxides and nitrides, the value at 300 K was a median 1.0 times the measured one, and 0.7 to 1.6 for eight in ten. Such cells' Young's moduli average about a fifth under the measured ones, so the speeds are probably a tenth low.", "longitudinal_and_transverse_speeds_km_per_s": [5.02, 2.48], "at_300_k_w_per_m_k": 0.9, "at_high_temperature_w_per_m_k": 1.0}, "thermodynamics": {"method": "Our harmonic sums over the same r²SCAN+rVV10 modes of our DFT code, at constant volume.", "known_error": "They weren't checked against measurements. They leave out anharmonicity, expansion, the glass transition and the configurational entropy.", "heat_capacity_j_per_g_k": {"100 K": 0.166, "150 K": 0.244, "200 K": 0.304, "250 K": 0.348, "300 K": 0.38, "400 K": 0.421, "500 K": 0.443, "600 K": 0.457}, "vibrational_entropy_at_300_k_j_per_k_and_mole_of_atoms": 21.2, "zero_point_energy_mev_per_atom": 64.8}, "vibrations": {"method": "Our sums over the same harmonic r²SCAN+rVV10 modes and Allen–Feldman diffusivities of our DFT code, with the cells pooled. A participation ratio is 1 where all atoms share a mode's energy equally.", "known_error": "They weren't checked against measurements. In four cells of various glasses, VASP's wavenumbers agreed within about 5 cm⁻¹ (root mean square). So small a cell describes the lowest band poorly, and overstates a localised mode's participation ratio.", "columns": ["per cent of the modes", "their mean diffusivity in mm²/s", "per cent of the conductivity at 300 K", "their mean participation ratio at Γ", "per cent of the infrared intensity at Γ, by the Born charges of every cell"], "by_wavenumber_per_cm": {"0 to 50": [2.0, 0.825, 6.6, 0.21, 0.3], "50 to 100": [8.9, 0.48, 17.4, 0.25, 1.3], "100 to 150": [11.1, 0.418, 18.5, 0.3, 2.4], "150 to 200": [9.5, 0.375, 13.9, 0.35, 4.6], "200 to 250": [8.4, 0.274, 8.6, 0.37, 6.1], "250 to 300": [7.2, 0.222, 5.7, 0.34, 8.0], "300 to 350": [6.6, 0.227, 5.0, 0.29, 9.7], "350 to 400": [6.3, 0.224, 4.5, 0.28, 9.4], "400 to 450": [6.6, 0.249, 4.8, 0.28, 13.8], "450 to 500": [6.6, 0.259, 4.7, 0.28, 12.2], "500 to 550": [6.5, 0.238, 3.9, 0.26, 9.2], "550 to 600": [5.8, 0.218, 2.9, 0.24, 6.8], "600 to 650": [5.0, 0.18, 1.8, 0.18, 5.2], "650 to 700": [4.2, 0.139, 1.1, 0.13, 4.1], "700 to 750": [2.8, 0.086, 0.4, 0.09, 2.7], "750 to 800": [1.5, 0.046, 0.1, 0.05, 2.1], "800 to 850": [0.6, 0.035, 0.0, 0.03, 1.2], "850 to 900": [0.3, 0.024, 0.0, 0.03, 0.5], "900 to 950": [0.1, 0.008, 0.0, 0.03, 0.3]}}, "dielectric_response": {"method": "Perturbation theory in r²SCAN+rVV10 by our DFT code, on a shifted 2×2×2 mesh, with the ions' part from the harmonic modes at Γ. One soft mode can dominate that part in a cell, so these are medians over every cell.", "known_error": "These weren't themselves checked against measurements. In 356 oxide cells both constants were a median 2% above those of a method in VASP, whose static constant erred by about 25% against measured oxides. That one was 1.6 to 1.8 times too high for five of nine films with much La or Zr, and only 0.4 to 0.6 of the four highest measured constants, those of Nb₂O₅, SrTa₂O₆, LaLuO₃ and a bismuth borate.", "electronic_dielectric_constant": 4.26, "static_dielectric_constant": 16.1, "mean_born_charges_e": {"Al": 2.89, "In": 3.27, "O": -2.1, "Sn": 3.94}}, "notes_on_the_results": {"remarks": ["2 of the 6 melts showed Bragg peaks at first, and ended amorphous only when cooled again, faster."]}, "run_times": ["r²SCAN+rVV10 relaxation, perturbation theory with a field and Allen–Feldman sums in our DFT code, 6 runs (101 atoms): 620 to 819 s each on 16 vCPUs (AMD EPYC)."]}